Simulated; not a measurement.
{"formula": "KSrCu2Cl6", "space_group": "P-1", "property": "magnetic ordering temperature, exchange couplings and magnons", "method": {"name": "r²SCAN linear response, with a classical Monte Carlo", "program": "The DFT code and UppASD 6.0.2"}, "notes": ["These values belong to the calculated collinear order, which may well not be the real one, and another order would have others.", "The spins are turned slightly, with all the electrons free to relax, and the energy is mapped on E = −Σ J e·e over pairs of unit vectors, so a positive J favours parallel spins.", "The response leaves out the U with which the crystal was relaxed.", "The Curie–Weiss temperature is much rougher than an ordering temperature, and can have the wrong sign where couplings compete.", "A coupling's neighbours are the number of such pairs that an atom of its first site has, on average.", "The remaining notes are on the crystal's structure and ground state.", "r²SCAN+U+rVV10 can choose the wrong magnetic order, or give one to a crystal that really has none.", "With a U, an order of the d orbitals can distort a crystal far more than it really does."], "caution": "Some of these results are doubtful; see the notes after them.", "values": {"curie_temperature_K": 13, "mean_field_temperature_K": 19, "curie_weiss_temperature_K": 19, "model_keeps_the_order": true, "magnon_bandwidth_meV": 32, "spin_wave_stiffness_meV_Å2": 94, "exchange_stiffness_pJ_per_m": 0.13, "mean_spins_with_what_they_induce_μB": {"Cu": 0.5}, "chief_couplings": [{"pair": "Cu–Cu", "distance_Å": 4.75, "neighbours": 1, "J_meV": 1.87}, {"pair": "Cu–Cu", "distance_Å": 5.23, "neighbours": 1, "J_meV": 0.13}, {"pair": "Cu–Cu", "distance_Å": 5.3, "neighbours": 1, "J_meV": 0.25}, {"pair": "Cu–Cu", "distance_Å": 5.44, "neighbours": 1, "J_meV": 0.42}, {"pair": "Cu–Cu", "distance_Å": 7.11, "neighbours": 2, "J_meV": 0.22}, {"pair": "Cu–Cu", "distance_Å": 7.27, "neighbours": 2, "J_meV": 0.45}, {"pair": "Cu–Cu", "distance_Å": 8.32, "neighbours": 1, "J_meV": 0.22}]}, "structure": {"cell": {"a": 6.717, "b": 7.111, "c": 7.763, "alpha": 91.9, "beta": 114.71, "gamma": 116.67}, "sites": [["K", "1a", 0, 0, 0], ["Sr", "1g", 0, 0.5, 0.5], ["Cu", "2i", 0.4985, 0.7648, 0.2743], ["Cl", "2i", 0.1885, 0.2573, 0.7399], ["Cl", "2i", 0.2043, 0.4457, 0.2558], ["Cl", "2i", 0.4635, 0.9136, 0.7307]], "relaxed_in": "r²SCAN+U+rVV10 (U = 3 eV on Cu)", "starting_structure": "a calculated one from the Alexandria database"}, "ground_state": {"method": "r²SCAN+U+rVV10", "program": "dft", "energy_above_hull_meV_per_atom": 117, "magnetic_order": "ferromagnetic", "kind_of_order_is_decided_in_this_method": false}, "notes_on_the_results": {"notes": ["An oxide or a halide without a gap is often a false metal, whose couplings can be far from the real crystal's.", "In this calculation it is a metal.", "All of one atom's couplings add up to: Cu +4.81 meV. The model fades them out between 12 and 24 Å, and each sum is of the faded ones, though the chief couplings are given whole.", "In the model this order is stable against every small turn, so no spiral, canting or other order lies lower.", "Moments this small change their size as they turn, which the model leaves out, so the temperatures may be wrong by a factor of two or more.", "The magnons are from linear spin-wave theory without anisotropy. Their stiffness is the geometric mean of three principal values that run from 43 to 160 meV Å². The higher magnons would be broadened by the electrons' spin flips. The model holds these small moments at a fixed size, so its magnons may be far off.", "The response is on a k-mesh of 336 points, with a smearing of 0.1 eV.", "A metal's distant couplings converge slowly. In our test on 142 metals of up to 16 atoms, by the force theorem, a k-mesh 1.5 times as fine, with the couplings faded out by 36 Å, changed the mean-field temperature by a median 1%. It changed those stiffnesses and magnon speeds that we would give as values by a median 3%, and one in ten by over 14%, and it reversed the order's stability against small turns in 9 of the metals.", "The remaining notes are on the crystal's structure and ground state.", "The crystal's relaxation began in space group R-3 with 10 atoms in the primitive cell, and didn't keep that symmetry.", "The magnetic order is undecided, since the lowest states are too close to rank with confidence.", "The crystal comes out as a metal with its U, which suits insulators: a U favours moments, and an order of charges or orbitals that would open a gap can be missed."]}, "run_times": {"this_property": ["r²SCAN single point (10 atoms, 60 k-points, spin-polarised, light settings): 13 s on 16 vCPUs (Intel Xeon).", "r²SCAN single point with exchange couplings (10 atoms, 336 k-points, spin-polarised): 10 min on 16 vCPUs (Intel Xeon).", "UppASD, classical Heisenberg Monte Carlo temperature scan with the model's ground state and spin waves (2 spins and 399 couplings per cell, supercells of some thousands of spins): 81 s on 2 vCPUs (AMD EPYC).", "Together these used 2.8 vCPU-hours."]}}